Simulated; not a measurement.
{"formula": "Mn2SnTe4", "space_group": "Pnma", "property": "Bader charges", "method": {"name": "r²SCAN+rVV10, with Bader's analysis of the density", "program": "our DFT code", "known_error": "In our tests on over 100 crystals, our DFT code's and VASP's mean charges of an element differed by 0.01 e in the median, and by about 0.3 e at most, in perchlorates, where our DFT code's match a calculation with all the electrons."}, "notes": ["A Bader charge is not an oxidation state: in a salt it's usually smaller, and in an alloy it also counts how the atoms share the space.", "Our own script averages the atoms' charges, and gives any maximum of the density on a bond between two like atoms of a non-metal or metalloid to those atoms.", "Electrons between the atoms, as in an electride, count as an atom's unless the density has a maximum there.", "The values leave out spin–orbit coupling.", "The remaining notes are on the crystal's structure and ground state.", "r²SCAN+rVV10 can give a metal moments that are too large, or that the real one lacks, and can choose the wrong order."], "caution": "The crystal's structure or ground state is in some doubt; see the notes after the results.", "values": {"mean_charges_e": {"Mn": 1.02, "Sn": 0.8, "Te": -0.71}, "mean_basin_volumes_Å3": {"Mn": 14.4, "Sn": 25.4, "Te": 39.5}}, "structure": {"cell": {"a": 14.5, "b": 8.381, "c": 6.986}, "sites": [["Mn", "4a", 0, 0, 0], ["Mn", "4c", 0.2347, 0.25, 0.5046], ["Sn", "4c", 0.4141, 0.25, 0.9158], ["Te", "4c", 0.0846, 0.25, 0.7621], ["Te", "4c", 0.4089, 0.25, 0.309], ["Te", "8d", 0.1706, 0.0051, 0.2353]], "relaxed_in": "r²SCAN+rVV10", "starting_structure": "a calculated one from the Alexandria database"}, "ground_state": {"method": "r²SCAN+rVV10", "program": "our DFT code", "energy_above_hull_meV_per_atom": 55, "magnetic_order": "ferrimagnetic"}, "notes_on_the_results": {"notes": ["The remaining notes are on the crystal's structure and ground state.", "The crystal's relaxation moved far from the starting structure.", "Its opposed Mn moments are equal, as in an antiferromagnet, and it counts as ferrimagnetic only because no symmetry relates their sites.", "A non-collinear magnetic order, of which none was calculated, is likely to be lower."]}, "run_times": {"this_property": ["Our DFT code, r²SCAN+rVV10 single point with Bader charges (28 atoms, 108 k-points, spin-polarised): 3.9 min on 16 vCPUs (Intel Xeon)."]}}